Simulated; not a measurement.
{"series": "A metal's adatom takes a ligand from the terrace and desorbs (the metal and its face: Re on Re(0001); the element that it takes: O; its other ligands, which are O atoms: 0; the atoms of that element on the cell's terrace: 9)", "what_changes": "the atoms of that element that it already has", "about": "These values are gathered from the members' own records, and the series may have further members that aren't given here. A pair of members is compared in the methods that have both. The methods disagree on it if two put it in opposite orders, each by more than any stated margin, and it's otherwise too close to tell if one is within that margin. Signs are counted likewise. A percentage is null where the mean size is within the margin. Agreement between methods doesn't show that they're right.", "quantities": [{"quantity": "the barrier to the ligand's uptake, from the lowest earlier minimum, in eV", "methods_and_checks": ["Plane-wave PAW DFT on slabs in the DFT code, with no zero-point terms. A learned potential proposed the structures, r²SCAN+rVV10 converged them, and any other method is a single point on those. This sort of step hasn't been checked against measurements. In a related check of 14 measured bonds of H, O, Cl and I atoms to metals, r²SCAN+rVV10 overbound by a mean 12% (28% in the four with a halogen), where RPBE erred by 5%. RPBE has no dispersion term, so can put a state that dispersion binds, as it does a large adsorbed molecule, far too high. The methods' agreement is therefore also counted without it. Each member's path starts from just one arrangement. So a difference of several tenths of an eV, or as much as a barrier itself, may only reflect the side from which the ligand comes, or a missed path."], "members": [{"member": "1", "note": "Its own record lists a doubt. Its saddle is very loose, or another motion's. It counts from a form of the surface 0.37 eV below the prepared one. Its path ends 0.77 eV above the lowest adsorbed product found.", "r²SCAN+rVV10": 1.03, "rev-vdW-DF2": 0.94, "RPBE": 1.31}, {"member": "2", "note": "Its own record lists a doubt. The barrier counts from before a move of 2.7 Å to the path's start, whose own saddle wasn't located. Its path ends 0.44 eV above the lowest adsorbed product found. ", "r²SCAN+rVV10": 1.43, "rev-vdW-DF2": 1.29, "RPBE": 1.27}], "agreement": {"margin": 0.03, "all methods but RPBE": {"on_each_member's_sign": {"agree": 2, "disagree": 0}, "on_each_pair's_order": {"agree": 1, "disagree": 0}}, "all methods": {"on_each_member's_sign": {"agree": 2, "disagree": 0}, "on_each_pair's_order": {"agree": 0, "disagree": 1}}, "rev-vdW-DF2 against r²SCAN+rVV10": {"on_each_member's_sign": {"agree": 2, "disagree": 0}, "on_each_pair's_order": {"agree": 1, "disagree": 0}, "mean_difference": -0.115, "mean_absolute_difference_as_percent_of_the_mean_size": 9.3, "mean_absolute_difference_in_changes_between_members_as_percent_of_their_mean_size": 12.5}, "RPBE against r²SCAN+rVV10": {"on_each_member's_sign": {"agree": 2, "disagree": 0}, "on_each_pair's_order": {"agree": 0, "disagree": 1}, "mean_difference": 0.06, "mean_absolute_difference_as_percent_of_the_mean_size": 17.9, "mean_absolute_difference_in_changes_between_members_as_percent_of_their_mean_size": 110.0}}}, {"quantity": "the reaction energy of the ligand's uptake, to the lowest adsorbed product found, in eV", "methods_and_checks": ["Plane-wave PAW DFT on slabs in the DFT code, with no zero-point terms. A learned potential proposed the structures, r²SCAN+rVV10 converged them, and any other method is a single point on those. This sort of step hasn't been checked against measurements. In a related check of 14 measured bonds of H, O, Cl and I atoms to metals, r²SCAN+rVV10 overbound by a mean 12% (28% in the four with a halogen), where RPBE erred by 5%. RPBE has no dispersion term, so can put a state that dispersion binds, as it does a large adsorbed molecule, far too high. The methods' agreement is therefore also counted without it."], "members": [{"member": "1", "note": "Its own record lists a doubt. It counts from a form of the surface 0.37 eV below the prepared one.", "r²SCAN+rVV10": -0.04, "rev-vdW-DF2": -0.15, "RPBE": -0.27}, {"member": "2", "note": "Its own record lists a doubt.", "r²SCAN+rVV10": 0.5, "rev-vdW-DF2": 0.4, "RPBE": 0.2}], "agreement": {"margin": 0.03, "all methods but RPBE": {"on_each_member's_sign": {"agree": 2, "disagree": 0}, "on_each_pair's_order": {"agree": 1, "disagree": 0}}, "all methods": {"on_each_member's_sign": {"agree": 2, "disagree": 0}, "on_each_pair's_order": {"agree": 1, "disagree": 0}}, "rev-vdW-DF2 against r²SCAN+rVV10": {"on_each_member's_sign": {"agree": 2, "disagree": 0}, "on_each_pair's_order": {"agree": 1, "disagree": 0}, "mean_difference": -0.105, "mean_absolute_difference_as_percent_of_the_mean_size": 38.9, "mean_absolute_difference_in_changes_between_members_as_percent_of_their_mean_size": 1.9}, "RPBE against r²SCAN+rVV10": {"on_each_member's_sign": {"agree": 2, "disagree": 0}, "on_each_pair's_order": {"agree": 1, "disagree": 0}, "mean_difference": -0.265, "mean_absolute_difference_as_percent_of_the_mean_size": 98.1, "mean_absolute_difference_in_changes_between_members_as_percent_of_their_mean_size": 13.0}}}, {"quantity": "the desorption energy of the lowest adsorbed product found, in eV", "methods_and_checks": ["Plane-wave PAW DFT on slabs in the DFT code, with no zero-point terms. A learned potential proposed the structures, r²SCAN+rVV10 converged them, and any other method is a single point on those. This sort of step hasn't been checked against measurements. In a related check of 14 measured bonds of H, O, Cl and I atoms to metals, r²SCAN+rVV10 overbound by a mean 12% (28% in the four with a halogen), where RPBE erred by 5%. RPBE has no dispersion term, so can put a state that dispersion binds, as it does a large adsorbed molecule, far too high. The methods' agreement is therefore also counted without it."], "members": [{"member": "1", "note": "Its own record lists a doubt.", "r²SCAN+rVV10": 4.96, "rev-vdW-DF2": 4.81, "RPBE": 3.62}, {"member": "2", "note": "Its own record lists a doubt.", "r²SCAN+rVV10": 4.0, "rev-vdW-DF2": 3.56, "RPBE": 2.3}], "agreement": {"margin": 0.03, "all methods but RPBE": {"on_each_member's_sign": {"agree": 2, "disagree": 0}, "on_each_pair's_order": {"agree": 1, "disagree": 0}}, "all methods": {"on_each_member's_sign": {"agree": 2, "disagree": 0}, "on_each_pair's_order": {"agree": 1, "disagree": 0}}, "rev-vdW-DF2 against r²SCAN+rVV10": {"on_each_member's_sign": {"agree": 2, "disagree": 0}, "on_each_pair's_order": {"agree": 1, "disagree": 0}, "mean_difference": -0.295, "mean_absolute_difference_as_percent_of_the_mean_size": 6.6, "mean_absolute_difference_in_changes_between_members_as_percent_of_their_mean_size": 30.2}, "RPBE against r²SCAN+rVV10": {"on_each_member's_sign": {"agree": 2, "disagree": 0}, "on_each_pair's_order": {"agree": 1, "disagree": 0}, "mean_difference": -1.52, "mean_absolute_difference_as_percent_of_the_mean_size": 33.9, "mean_absolute_difference_in_changes_between_members_as_percent_of_their_mean_size": 37.5}}}, {"quantity": "the reaction energy, to the product in the gas, in eV", "methods_and_checks": ["Plane-wave PAW DFT on slabs in the DFT code, with no zero-point terms. A learned potential proposed the structures, r²SCAN+rVV10 converged them, and any other method is a single point on those. This sort of step hasn't been checked against measurements. In a related check of 14 measured bonds of H, O, Cl and I atoms to metals, r²SCAN+rVV10 overbound by a mean 12% (28% in the four with a halogen), where RPBE erred by 5%. RPBE has no dispersion term, so can put a state that dispersion binds, as it does a large adsorbed molecule, far too high. The methods' agreement is therefore also counted without it."], "members": [{"member": "1", "note": "Its own record lists a doubt. It counts from a form of the surface 0.37 eV below the prepared one.", "r²SCAN+rVV10": 4.92, "rev-vdW-DF2": 4.67, "RPBE": 3.36}, {"member": "2", "note": "Its own record lists a doubt.", "r²SCAN+rVV10": 4.5, "rev-vdW-DF2": 3.95, "RPBE": 2.49}], "agreement": {"margin": 0.03, "all methods but RPBE": {"on_each_member's_sign": {"agree": 2, "disagree": 0}, "on_each_pair's_order": {"agree": 1, "disagree": 0}}, "all methods": {"on_each_member's_sign": {"agree": 2, "disagree": 0}, "on_each_pair's_order": {"agree": 1, "disagree": 0}}, "rev-vdW-DF2 against r²SCAN+rVV10": {"on_each_member's_sign": {"agree": 2, "disagree": 0}, "on_each_pair's_order": {"agree": 1, "disagree": 0}, "mean_difference": -0.4, "mean_absolute_difference_as_percent_of_the_mean_size": 8.5, "mean_absolute_difference_in_changes_between_members_as_percent_of_their_mean_size": 71.4}, "RPBE against r²SCAN+rVV10": {"on_each_member's_sign": {"agree": 2, "disagree": 0}, "on_each_pair's_order": {"agree": 1, "disagree": 0}, "mean_difference": -1.78, "mean_absolute_difference_as_percent_of_the_mean_size": 37.9, "mean_absolute_difference_in_changes_between_members_as_percent_of_their_mean_size": 107.1}}}]}